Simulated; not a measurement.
{"formula": "Sr2MgCu4Ge3", "space_group": "P-4m2", "property": "Bader charges", "method": {"name": "r²SCAN, with Bader's analysis of the density", "program": "our DFT code", "known_error": "In our tests on over 100 crystals, our DFT code's and VASP's mean charges of an element differed by 0.01 e in the median, and by about 0.3 e at most, in perchlorates, where our DFT code's match a calculation with all the electrons."}, "notes": ["Sites are numbered by element in the order of the structure's list, and are given only where an element's atoms differ by 0.05 e or more.", "A Bader charge is not an oxidation state: in a salt it's usually smaller, and in an alloy it also counts how the atoms share the space.", "Our own script averages the atoms' charges, and gives any maximum of the density on a bond between two like atoms of a non-metal or metalloid to those atoms.", "Electrons between the atoms, as in an electride, count as an atom's unless the density has a maximum there."], "structure": {"cell": {"a": 4.275, "c": 10.317}, "sites": [["Sr", "2g", 0, 0.5, 0.2628], ["Mg", "1a", 0, 0, 0], ["Cu", "1c", 0.5, 0.5, 0.5], ["Cu", "1d", 0, 0, 0.5], ["Cu", "2g", 0, 0.5, 0.8616], ["Ge", "1b", 0.5, 0.5, 0], ["Ge", "2g", 0, 0.5, 0.6238]], "relaxed_in": "r²SCAN", "starting_structure": "a calculated one from the Alexandria database"}, "values": {"mean_charges_e": {"Sr": 1.36, "Mg": 1.46, "Cu": -0.5, "Ge": -0.72}, "charges_of_unlike_sites_e": {"Cu1": -0.18, "Cu2": -0.16, "Cu3": -0.84, "Ge1": -0.96, "Ge2": -0.6}, "mean_basin_volumes_Å3": {"Sr": 18.2, "Mg": 7.2, "Cu": 18.7, "Ge": 23.4}}, "ground_state": {"method": "r²SCAN", "program": "our DFT code", "energy_above_hull_meV_per_atom": 75, "magnetic_order": "none"}, "run_times": {"this_property": ["Our DFT code, r²SCAN single point with Bader charges (10 atoms, 486 k-points): 55 s on 4 vCPUs (AMD EPYC)."]}}